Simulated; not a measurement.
{"property": "migration barrier, by several methods", "host": "ZrO2", "host_structure": "monoclinic", "defect": "interstitial Cl", "charge": 1, "unpaired_electrons": 0, "definition": "The highest point of the lowest path that was found on which the guest can travel without end in at least one direction, counted from the defect's lowest form (a form is a relaxed local minimum), at a fixed charge and spin. As for diffusion in equilibrium, the path needn't pass through that form, though a guest that starts there has to get out of it first. The guest may take a host atom's site while that atom stays beside it (within 3.3 Å for the lowest form, unless the path has a lower one, and about 4.7 Å on the way, or 0.3 Å more in the larger cell). It leaves out the energy to form the defect, and any trapping at others. That path is r²SCAN's, for travel within the (1 0 0) plane. A rough first look in r²SCAN tried the charges +1 and −1. This one was taken as the lowest of those over part of the gap. It needn't be the stable one at a given Fermi level.", "in_every_method": "The structures are r²SCAN's, in fixed supercells on the host's r²SCAN lattice, and the other methods' values are at those. A method shares the doubts of those that it builds on. There is no zero-point, thermal or spin–orbit term, and the two functionals have no added dispersion term. The values are for supercells with no spin polarisation, and a state with opposite moments on two parts of the defect can be lower. A charged cell has a uniform background, and no correction, which would nearly cancel in a barrier.", "check_against_measurements": "The only measured barriers of interstitials in oxides were of H, Li and He in TiO₂, SnO₂ and In₂O₃. The methods agreed far better with each other than with those. The search can miss a lower form or path, which no later method would mend, and a measured barrier can include trapping or be along a harder direction.", "methods": [{"method": "r²SCAN", "program": "dft", "how": "Plane-wave PAW DFT, on the host's r²SCAN lattice, with the supercell fixed and all atoms free. Forms were relaxed from many starts and joined by climbing-image elastic bands, in r²SCAN at 420 eV, in 96 sites with one mean-value k-point. The search then went on from its low forms and hops in 240 sites with the Γ point. In all it took 242 relaxations and 198 bands in r²SCAN. r²SCAN's barrier is from single points on the deciding structures, at 520 eV with one mean-value k-point. Those runs were made earlier, and aren't among the times below.", "known_error": "It missed 5 measured barriers in oxides by 0.42 eV on average (at worst 1.16 too low).", "doubts": ["Some of these results are doubtful; see the notes after them."], "barrier_eV": 1.46, "notes_on_the_results": {"doubts": ["The r²SCAN search in 96 sites also met a path whose top is at only about 1.2 eV. It isn't counted, since it has a dip that relaxes to a form in which the displaced host atom is further from the guest, or the host further rearranged. The real barrier could be that low."]}}, {"method": "HSE06", "program": "dft", "how": "r²SCAN's value, plus the change from r²SCAN to HSE06 in self-consistent single points, in 96 sites at 520 eV with one mean-value k-point.", "known_error": "It missed 5 measured barriers in oxides by 0.44 eV on average (at worst 1.17 too low).", "barrier_eV": 1.73}, {"method": "RPA+ on r²SCAN's orbitals", "program": "dft", "how": "r²SCAN's value, plus the change from r²SCAN to exact exchange with random-phase correlation and a local short-range correction, evaluated once on r²SCAN's orbitals. That is for the whole cell of 96 sites at 500 eV, without the cores' correlation, at the one k-point (½, ½, 0).", "known_error": "It missed 5 measured barriers in oxides by 0.47 eV on average (at worst 1.16 too low). Another k-point moved its change by up to 0.24 eV in a test with a small gap, and by 0.03 or less in four others.", "barrier_eV": 1.63, "each_run_with_its_scf": ["26.2 minutes on 32 vCPUs, with 25 GiB", "27.0 minutes on 32 vCPUs, with 25 GiB"]}, {"method": "RPA+ on HSE06's orbitals", "program": "dft", "how": "HSE06's value, plus the change from HSE06 to exact exchange with random-phase correlation and a local short-range correction, evaluated once on HSE06's orbitals. That is for the whole cell of 96 sites at 500 eV, without the cores' correlation, at the one k-point (½, ½, 0).", "known_error": "It missed 5 measured barriers in oxides by 0.47 eV on average (at worst 1.16 too low). Other k-points moved its change by up to 0.05 eV in five hops in Si and Ge.", "barrier_eV": 1.67, "each_run_with_its_scf": ["31.3 minutes on 32 vCPUs, with 37 GiB", "34.5 minutes on 32 vCPUs, with 37 GiB"]}, {"method": "CCSD(T) embedded in RPA+", "program": "dft", "how": "The value in RPA+ on HSE06's orbitals, plus the change when coupled cluster with singles, doubles and perturbative triples replaces it for a region around the defect, in the same cell and at the same k-point. It keeps about 8 to 11 virtual natural orbitals for each occupied one, with an MP2 correction for more. The rest of the crystal stays in RPA+.", "known_error": "It missed 5 measured barriers in oxides by 0.46 eV on average (at worst 1.13 too low). A larger region or more virtual orbitals moved it by up to 0.03 eV in five simple closed-shell hops.", "why_null": "It wasn't run, since a region of whole shells, with all the nearest neighbours of the atoms that change, would have over about 48 occupied orbitals, the limit that was set for these machines' memory.", "barrier_eV": null}], "structures": {"about": "r²SCAN's places in the smaller cell, in Å, of the atoms near the change, at the minimum and then at the saddle, where like atoms are paired by nearness. The saddle needn't lie beside the minimum, so the arrows needn't show a single hop, and an atom's periodic image may be nearer to the guest than the place that is shown.", "unit_cell_ang": [[5.154, 0.0, 0.0], [0.0, 5.226, 0.0], [-0.872, 0.0, 5.259]], "supercell_ang": [[-1.744, 0.0, 10.518], [9.436, 0.0, 5.259], [-0.872, 10.451, 5.259]], "atoms": ["Cl 0.00 0.00 0.00 → 0.37 1.45 0.62", "O 1.04 2.36 0.20 → 0.88 1.82 -1.29", "O 0.51 -1.55 -2.36 → 0.47 -0.70 -0.93", "O 1.28 1.26 -2.27 → 1.60 0.94 -2.86", "O 0.96 -0.99 -3.65 → 0.71 -1.41 -3.43", "Zr -1.05 -2.21 0.05 → -0.87 -1.98 -0.04", "Zr 2.30 0.74 -0.44 → 2.25 0.40 -0.66", "Zr -0.53 0.30 -2.64 → -0.38 0.17 -2.68", "Zr 2.45 2.80 -3.09 → 2.48 2.82 -3.10", "Zr -0.86 3.24 -0.01 → -1.10 3.37 -0.07", "Zr 1.60 2.82 2.18 → 1.65 2.89 2.31", "Zr 2.49 -2.42 -3.08 → 2.45 -2.48 -3.13", "O 0.44 1.22 2.82 → 0.34 1.38 2.98", "O 3.26 1.70 1.19 → 3.08 1.70 1.14", "O -1.56 1.79 -1.47 → -1.69 1.80 -1.40", "O -0.18 3.81 1.94 → -0.14 3.90 1.83", "O -2.03 -0.95 -1.62 → -1.99 -0.90 -1.66", "O 1.71 2.15 -5.01 → 1.78 2.25 -5.08", "O -2.02 1.68 1.18 → -2.13 1.71 1.26", "O 3.71 1.81 -1.47 → 3.68 1.73 -1.49", "O 1.36 -4.06 -2.44 → 1.28 -3.96 -2.36", "O -0.32 -1.60 2.11 → -0.13 -1.28 1.87", "O 0.24 4.83 -0.69 → 0.26 4.70 -0.75", "O 0.82 -2.98 0.19 → 0.82 -3.12 0.31", "O 2.71 4.41 0.99 → 2.62 4.33 0.98", "O 3.16 -0.89 -1.67 → 3.24 -1.03 -1.73", "O 0.69 3.82 -3.34 → 0.73 3.86 -3.36", "O 4.02 1.67 -4.08 → 4.08 1.68 -4.10", "O -2.54 -0.90 0.99 → -2.46 -0.85 0.95", "O -1.55 -0.87 -4.26 → -1.58 -0.85 -4.28", "Zr -1.32 0.16 2.59 → -1.38 0.19 2.64", "O 2.71 -0.82 0.96 → 2.73 -0.90 0.92", "O -1.59 -3.53 -1.45 → -1.55 -3.46 -1.44", "O -1.12 1.67 -4.09 → -1.10 1.68 -4.02", "O -1.08 -3.53 -4.07 → -1.11 -3.55 -4.07", "O 3.59 -0.87 -4.32 → 3.57 -0.89 -4.33", "Zr -0.06 -2.00 -5.38 → -0.02 -2.00 -5.30", "Zr 2.90 0.61 -5.73 → 2.89 0.63 -5.68", "Zr -3.14 0.61 -0.43 → -3.19 0.63 -0.44", "Zr 4.74 0.19 -2.70 → 4.76 0.18 -2.72", "O 1.70 -3.04 -5.00 → 1.70 -3.12 -5.02"]}, "run_times": ["r²SCAN single point, in the DFT code, 2 runs (97 atoms): 14 to 15 s each on 16 vCPUs (AMD EPYC).", "HSE06 single point, in the DFT code, 2 runs (97 atoms): 74 to 75 s each on 16 vCPUs (AMD EPYC).", "RPA+ single point on r²SCAN's orbitals, in the DFT code, 2 runs (97 atoms): 1,571 to 1,621 s each on 32 vCPUs (AMD EPYC).", "RPA+ single point on HSE06's orbitals, in the DFT code, 2 runs (97 atoms): 1,878 to 2,073 s each on 32 vCPUs (AMD EPYC)."]}